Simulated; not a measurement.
{"formula": "Sr2ZnPtO6", "space_group": "P2_1/c", "property": "magnetic ground state among collinear orders", "method": {"name": "r²SCAN", "program": "dft", "known_error": "On oxides and halides that come out as metals without a U in our tests, it told rightly whether a magnet has a net moment or is an antiferromagnet in 25 of 44, and gave moments to 32 of 38 that have no magnetic order. Its competing phases and elements may have used any of our builds. Put on one zero, their energies agreed within 0.13 meV per atom in nine of ten, but about one magnetic run in fifty ended in another state."}, "notes": ["The moments are spins alone, and a site's is that within a sphere whose radius is about 0.4 of its atom's shortest bond.", "A label such as O1 counts that element's sites, in the structure's order.", "The values with spin–orbit coupling rest on a further run, with no atom moved and the spins started along c. All the others leave it out.", "Without a U, r²SCAN can turn an insulating oxide or halide with moments into a metal.", "The magnetic orders were compared without spin–orbit coupling, which is strong on Pt, and can change which is lowest.", "r²SCAN can give a metal moments that are too large, or that the real one lacks, and can choose the wrong order."], "caution": "Some of these results are doubtful; see the notes after them.", "values": {"magnetic_order": "ferromagnetic", "kind_of_order_is_decided_in_this_method": true, "net_moment_μB_per_formula_unit": 2.0, "magnetisation_T": 0.19, "site_moments_μB": {"Pt": 0.58, "O1": 0.19, "O2": 0.19, "O3": 0.19}, "spin_polarisation_at_fermi_level_percent": -99, "whole_band_gap_of_the_insulating_spin_eV": 2.17, "with_spin_orbit": {"sizes_of_spin_moments_μB": {"Pt": 0.46, "O": 0.14}, "net_spin_moment_μB_per_formula_unit": 1.56}, "without_it_on_the_same_k_points": {"sizes_of_spin_moments_μB": {"Pt": 0.58, "O": 0.19}, "net_spin_moment_μB_per_formula_unit": 2.0}, "list_of_orders": [{"order": "parallel spins", "energy_meV_per_magnetic_atom": 0}, {"order": "spins opposed in 1/5 of the Pt–Pt pairs at 5.60 Å and half at 5.63 Å", "energy_meV_per_magnetic_atom": 15.3}, {"order": "spins opposed in 2/5 of the Pt–Pt pairs at 5.60 Å and all at 5.63 Å", "energy_meV_per_magnetic_atom": 23}, {"order": "spins opposed in 2/5 of the Pt–Pt pairs at 5.60 Å and none at 5.63 Å", "energy_meV_per_magnetic_atom": 23}]}, "structure": {"cell": {"a": 5.627, "b": 5.583, "c": 9.7, "beta": 125.39}, "sites": [["Sr", "4e", 0.2529, 0.0233, 0.7496], ["Zn", "2a", 0, 0, 0], ["Pt", "2d", 0.5, 0, 0.5], ["O", "4e", 0.1989, 0.0047, 0.2564], ["O", "4e", 0.2597, 0.716, 0.0303], ["O", "4e", 0.3154, 0.2272, 0.0295]], "relaxed_in": "r²SCAN", "starting_structure": "a calculated one from the Alexandria database"}, "ground_state": {"method": "r²SCAN", "program": "dft", "energy_above_hull_meV_per_atom": 32}, "notes_on_the_results": {"notes": ["By their coarse meshes of k-points, the list's energies can be several meV off.", "The polarisation is averaged over about 0.1 eV, and is negative since it favours the minority spin.", "This is the lowest state found from ten collinear starts. The list's distances and energies, per Pt, are from rougher runs with fewer k-points, on the structure relaxed from parallel spins. With the two compared states relaxed and with the full k-points, the best other state of short period (spins opposed in 2/5 of the pairs at 5.60 Å and all at 5.63 Å) lies 19.9 meV per Pt higher. An order that turns over less often, as with two layers up and two down, or unevenly, as with one spin in four, lies closer to parallel spins, at +15.2 meV per Pt with the full k-points, but isn't counted as the best other state. The list leaves out further states, from +34 up.", "It is a half-metal, with its gap in the majority spin.", "Spin–orbit coupling takes the ground state's density of states at the Fermi level from 0.38 to 0.25 per eV per atom.", "By the formula's charges, its Pt has four 5d electrons, and in an octahedron spin–orbit coupling usually leaves such an ion with no moment (J = 0). So the real crystal may well have no moments on Pt, and no order of them. In our tests K₂OsBr₆ and Ba₂YIrO₆ kept their moments even with the coupling, though both are really non-magnetic (Warzanowski et al., doi:10.1103/PhysRevB.108.125120, 2023; and Hammerath et al., arXiv:1707.06027, 2017)."]}}